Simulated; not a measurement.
{"formula": "Rb3Ag2NpBr9", "space_group": "P-3m1", "property": "altermagnetism and spin splitting", "method": {"name": "r²SCAN+U (U = 1 eV on Np)", "program": "dft", "known_error": "Its classing of a given order agreed with a second analysis for all 137 antiferromagnets in our tests, so it is as sure as the calculated order and structure."}, "notes": ["These values belong to the calculated collinear order, which may well not be the real one, and another order would have others.", "The values leave out spin–orbit coupling.", "The remaining notes are on the crystal's structure and ground state.", "The moments on neptunium are the spins alone, without the orbital moment, which opposes the spin and is usually as large or larger. The real moments on neptunium, and their order, may be quite different, or they may vanish.", "r²SCAN+U can choose the wrong magnetic order, or give one to a crystal that really has none."], "caution": "The crystal's structure or ground state is in some doubt; see the notes after the results.", "values": {"is_altermagnet": false, "largest_spin_moment_within_a_sphere_μB": 3.07}, "structure": {"cell": {"a": 7.907, "c": 9.84}, "sites": [["Rb", "1a", 0, 0, 0], ["Rb", "2d", "1/3", "2/3", 0.2693], ["Ag", "2d", "1/3", "2/3", 0.849], ["Np", "1b", 0, 0, 0.5], ["Br", "3e", 0.5, 0, 0], ["Br", "6i", 0.1649, 0.8351, 0.6638]], "relaxed_in": "r²SCAN+U (U = 1 eV on Np)", "starting_structure": "a calculated one from the Alexandria database"}, "ground_state": {"method": "r²SCAN+U", "program": "dft", "energy_above_hull_meV_per_atom": 38, "magnetic_order": "antiferromagnetic"}, "notes_on_the_results": {"notes": ["In the calculated order, spins are opposed in 2/3 of the Np–Np pairs at 7.91 Å and in all at 9.84 Å. The real crystal's pattern can be another.", "It isn't an altermagnet, since a translation takes one spin's atoms to the other's, which makes the two spins' bands the same at every k-point. None of the orders that were searched is one.", "The remaining notes are on the crystal's structure and ground state.", "The ground state's band edges weren't searched for again with spin–orbit coupling, so its gap with that may be too wide."]}}